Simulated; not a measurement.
{"formula": "VSnSb", "space_group": "Fmmm", "property": "Bader charges", "method": {"name": "r²SCAN, with Bader's analysis of the density", "program": "our DFT code", "known_error": "In our tests on over 100 crystals, our DFT code's and VASP's mean charges of an element differed by 0.01 e in the median, and by about 0.3 e at most, in perchlorates, where our DFT code's match a calculation with all the electrons."}, "notes": ["A Bader charge is not an oxidation state: in a salt it's usually smaller, and in an alloy it also counts how the atoms share the space.", "Our own script averages the atoms' charges, and gives any maximum of the density on a bond between two like atoms of a non-metal or metalloid to those atoms.", "Electrons between the atoms, as in an electride, count as an atom's unless the density has a maximum there.", "The values leave out spin–orbit coupling.", "The remaining notes are on the crystal's structure and ground state.", "r²SCAN puts grey tin, the reference for Sn, about 0.1 eV per atom too far below white tin, the metal (against the real difference in Mehl et al., arXiv:2010.07168). So a metal's formation energy can be about 0.1 eV too high for each Sn atom, as our fit to measured intermetallics also finds, with a wide scatter. That changes its energy above the hull only where elemental Sn is a competing phase.", "r²SCAN can give a metal moments that are too large, or that the real one lacks, and can choose the wrong order.", "r²SCAN's large moments on V made several metals' volumes over 5% too large in our tests."], "values": {"mean_charges_e": {"V": 0.73, "Sn": -0.23, "Sb": -0.49}, "mean_basin_volumes_Å3": {"V": 12.7, "Sn": 23.9, "Sb": 25.7}}, "structure": {"cell": {"a": 5.588, "b": 9.225, "c": 9.669}, "sites": [["V", "8f", 0.25, 0.25, 0.25], ["Sn", "8h", 0, 0.1574, 0], ["Sb", "8i", 0, 0, 0.3466]], "relaxed_in": "r²SCAN", "starting_structure": "a calculated one, made by putting other elements into a structure from the Materials Project or the Crystallography Open Database and relaxing it with the learned potential PET-OMat"}, "ground_state": {"method": "r²SCAN", "program": "our DFT code", "energy_above_hull_meV_per_atom": 68, "magnetic_order": "antiferromagnetic"}, "run_times": {"this_property": ["Our DFT code, r²SCAN single point with Bader charges (12 atoms, 360 k-points, spin-polarised): 39 s on 16 vCPUs (AMD EPYC)."]}}